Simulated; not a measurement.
{"formula": "KAgTiBr6", "space_group": "P-31c", "property": "spin–orbit splittings at the band edges", "method": {"name": "r²SCAN with spin–orbit coupling", "program": "dft", "known_error": "In our tests on 11 semiconductors with no atom heavier than tellurium, r²SCAN's split-off energies were typically 5% under the measured ones (in Carrier and Wei, arXiv:cond-mat/0403409), while its gaps are usually too narrow, and its spin splittings have had only one test against measurement (Sakano et al., arXiv:1205.3005)."}, "notes": ["The bands, and so the gap, were made self-consistent with spin–orbit coupling, with no atom moved.", "The crystal has an inversion, which with time reversal keeps every level twofold, so no band's spins are split.", "Coordinates of k are in the reciprocal axes of the conventional cell.", "The remaining notes are on the crystal's structure and ground state.", "r²SCAN+rVV10 puts Cu's and Ag's filled d levels too high, so such a compound's gap is typically 1 to 2 eV too narrow, and can close."], "structure": {"cell": {"a": 7.085, "c": 13.074}, "sites": [["K", "2b", 0, 0, 0], ["Ag", "2c", "1/3", "2/3", 0.25], ["Ti", "2d", "2/3", "1/3", 0.25], ["Br", "12i", 0.0339, 0.3906, 0.6374]], "relaxed_in": "r²SCAN+rVV10", "starting_structure": "a calculated one from the Alexandria database"}, "values": {"r²SCAN_gap_without_the_coupling_eV": 1.12, "r²SCAN_gap_with_the_coupling_eV": 1.09, "valence_top_at": "near k = (0.33, 0.33, 0.25)", "conduction_bottom_at": "Γ", "valence_spin_splitting_meV": 0, "valence_spin_splitting_coefficient_α_eV_Å": 0, "conduction_spin_splitting_meV": 0, "conduction_spin_splitting_coefficient_α_eV_Å": 0}, "ground_state": {"method": "r²SCAN+rVV10", "program": "dft", "energy_above_hull_meV_per_atom": 57, "magnetic_order": "none"}, "notes_on_the_results": {"notes": ["Without the coupling, neither edge is a threefold level that lies clear of the other bands, so no split-off energy is given."]}, "run_times": {"this_property": ["r²SCAN single point, 2 runs (18 atoms): 18 s (32 k-points) and 23 s (75 k-points) on 4 vCPUs (Intel Xeon).", "r²SCAN single point with band energies, 2 runs (18 atoms, 32 k-points): 9 s (bands at 27 k-points) and 10 s (bands at 24 k-points) on 16 vCPUs (Intel Xeon).", "r²SCAN+SOC single point with band energies (18 atoms, 32 k-points, with a search for the band edges over many further k-points): 7 s on 16 vCPUs (AMD EPYC).", "Together these used 9.7 vCPU-minutes."]}}